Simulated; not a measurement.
{"formula": "PtSnO4", "space_group": "Cmmm", "property": "effective masses", "method": {"name": "r²SCAN without spin–orbit coupling or phonons, as the bare bands' conductivity masses, averaged over each edge's carriers at 300 K", "program": "The DFT code and BoltzTraP2 26.3.1"}, "notes": ["A carrier's mass is the harmonic mean over directions.", "The distance to the next band is the least at one k-point, among the states within 0.1 eV of the edge.", "Spin–orbit coupling on its heavy atoms can change the masses markedly.", "Coordinates of k are in the reciprocal axes of the conventional cell.", "The remaining notes are on the crystal's structure and ground state.", "The ground state's two gaps alone don't show whether spin–orbit coupling has inverted the bands."], "caution": "Some of these results are doubtful; see the notes after them.", "values": {"electron_mass_mₑ": 0.3, "electron_masses_by_direction_mₑ": {"along a": 0.19, "along b": 0.4, "along c": 0.41}, "electron_density_of_states_mass_mₑ": 0.31, "effective_density_of_conduction_states_at_300_K_per_cm3": 4.4e+18, "conduction_bottom_at": "zone-boundary point k = (0, 1, 0)", "distance_to_the_next_conduction_band_eV": 2.98, "hole_mass_mₑ": 1.6, "hole_masses_by_direction_mₑ": {"along c": 1.4, "along a": 1.6, "along b": 1.8}, "hole_density_of_states_mass_mₑ": 1.7, "effective_density_of_valence_states_at_300_K_per_cm3": 5.4e+19, "valence_top_at": "zone-boundary point k = (0, 1, 0)", "distance_to_the_next_valence_band_eV": 0.96}, "structure": {"cell": {"a": 6.539, "b": 6.599, "c": 3.198}, "sites": [["Pt", "2a", 0, 0, 0], ["Sn", "2c", 0.5, 0, 0.5], ["O", "4g", 0.3047, 0, 0], ["O", "4j", 0, 0.1862, 0.5]], "relaxed_in": "r²SCAN", "starting_structure": "a calculated one from the Open Quantum Materials Database"}, "ground_state": {"method": "r²SCAN", "program": "dft", "energy_above_hull_meV_per_atom": 27, "magnetic_order": "none"}, "notes_on_the_results": {"notes": ["The gap of these bands, 0.16 eV, is well under HSE06's with spin–orbit coupling, 1.64, so a light band's mass is probably too light.", "The remaining notes are on the crystal's structure and ground state.", "In r²SCAN, a gap as narrow as this crystal's is often half the real one, or less."], "on_the_method": {"known_error": "These bands' gap is far from HSE06's, which our tests don't cover, and a light band's mass can then be off by a factor of two or more."}}, "run_times": {"this_property": ["r²SCAN single point with band energies, 5 runs (6 atoms, 300 k-points): from 10 s (bands at 142 k-points) to 13 s (bands at 320 k-points) on 4 vCPUs (Intel Xeon), summing to 58 s.", "BoltzTraP2, band interpolation and Boltzmann transport (6 atoms, 2 bands, 450 irreducible k-points): 6 s on 4 vCPUs (AMD EPYC).", "Together these used 4.3 vCPU-minutes."]}}